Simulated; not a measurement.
{"formula": "CaLaCuSe2S", "space_group": "Cmcm", "property": "phonon spectrum", "method": {"name": "harmonic phonons by finite displacements in r²SCAN", "program": "Our DFT code for the forces and phonopy 4.13 for the interpolation, with our own scripts for the force constants and sums", "known_error": "In our tests of r²SCAN, 11 of 136 crystals with a measured structure had an imaginary mode, and in 7 crystals whose lowest mode was at 20i to 73i cm⁻¹, VASP's lay within 9 cm⁻¹ of it."}, "notes": ["The force constants are from frozen waves at 6 distinct wavevectors, on a superlattice that is at least 8 Å across.", "The LO–TO splitting is from Born charges and ε∞ found by perturbation theory in our DFT code with r²SCAN.", "The optical frequencies at Γ are without the shift of the longitudinal modes.", "The zone's boundary is listed only where a wave doubles the cell.", "The dispersion's lines are in the reciprocal axes of the conventional cell, and run from Γ up to the wave that doubles the primitive cell. A point with * is interpolated, which is least sure for the lowest branches, and can make a real mode imaginary. At ζ = 0 the longitudinal modes have their shift for that direction. On a superlattice under 10 Å across, a low mode with * can be off by half or more, as one was in our test of HfVGe.", "A negative frequency is an imaginary one.", "Wavevectors q are in the reciprocal axes of the conventional cell. After ≡ comes the shortest equivalent one.", "The remaining notes are on the crystal's structure and ground state.", "r²SCAN puts Cu's and Ag's filled d levels too high, so such a compound's gap is typically 0.6 to 1.1 eV too narrow, and can close."], "caution": "Some of these results are doubtful; see the notes after them.", "values": {"has_imaginary_modes": true, "most_imaginary_frequency_cm-1": -27, "most_imaginary_at": "q = (1, 0, 0) ≡ (0, 1, 0)", "highest_frequency_cm-1": 268, "optical_frequencies_at_gamma_cm-1": [60, 60, 70, 74, 77, 77, 87, 93, 103, 113, 120, 124, 125, 133, 140, 141, 151, 152, 154, 156, 167, 174, 180, 182, 185, 186, 188, 188, 193, 219, 229, 231, 264], "highest_longitudinal_frequency_at_gamma_cm-1": 268, "frequencies_at_zone_boundary_cm-1": {"q = (1, 0, 0) ≡ (0, 1, 0)": [-27, 44, 44, 63, 71, 71, 71, 74, 79, 82, 100, 102, 102, 103, 114, 129, 140, 142, 144, 145, 152, 154, 154, 167, 171, 171, 184, 191, 193, 197, 200, 200, 223, 249, 250, 255], "q = (0, 0, 1/2)": [30, 30, 37, 37, 59, 59, 76, 76, 86, 86, 111, 111, 113, 113, 120, 120, 138, 138, 147, 147, 155, 155, 166, 166, 180, 180, 184, 184, 187, 187, 189, 189, 230, 230, 266, 266], "q = (1, 0, 1/2) ≡ (0, 1, 1/2)": [40, 40, 53, 53, 71, 71, 74, 74, 75, 75, 99, 99, 108, 108, 120, 120, 135, 135, 149, 149, 151, 151, 165, 165, 171, 171, 183, 183, 192, 192, 201, 201, 234, 234, 259, 259], "q = (1/2, 1/2, 0)": [59, 69, 74, 76, 79, 80, 81, 85, 90, 97, 100, 104, 106, 120, 130, 131, 137, 152, 154, 161, 162, 162, 164, 171, 171, 174, 178, 188, 189, 204, 218, 221, 225, 238, 244, 250], "q = (1/2, 1/2, 1/2)": [67, 67, 77, 77, 80, 80, 82, 82, 96, 96, 102, 102, 109, 109, 130, 130, 142, 142, 160, 160, 162, 162, 168, 168, 171, 171, 182, 182, 199, 199, 221, 221, 239, 239, 240, 240]}, "dispersion_cm-1": {"(ζ, 0, 0)": {"ζ = 0": [0, 0, 0, 60, 60, 70, 74, 77, 77, 87, 93, 103, 113, 120, 124, 125, 133, 140, 141, 151, 152, 154, 167, 172, 174, 180, 182, 185, 186, 188, 193, 219, 229, 231, 250, 264], "ζ = 1/2*": [59, 69, 75, 76, 77, 80, 81, 84, 90, 97, 101, 105, 106, 116, 130, 132, 137, 153, 154, 161, 161, 162, 164, 169, 171, 174, 177, 190, 190, 203, 217, 220, 225, 238, 244, 251], "ζ = 1": [-27, 44, 44, 63, 71, 71, 71, 74, 79, 82, 100, 102, 102, 103, 114, 129, 140, 142, 144, 145, 152, 154, 154, 167, 171, 171, 184, 191, 193, 197, 200, 200, 223, 249, 250, 255]}, "(0, ζ, 0)": {"ζ = 0": [0, 0, 0, 60, 60, 70, 74, 77, 77, 91, 93, 103, 113, 120, 124, 125, 133, 140, 141, 151, 154, 156, 167, 168, 174, 180, 182, 185, 186, 188, 188, 215, 219, 231, 260, 264], "ζ = 1/2*": [12, 30, 41, 48, 61, 70, 71, 76, 81, 92, 95, 103, 106, 108, 117, 131, 134, 142, 148, 149, 151, 153, 161, 166, 174, 174, 178, 189, 191, 194, 195, 208, 220, 239, 257, 260], "ζ = 1": [-27, 44, 44, 63, 71, 71, 71, 74, 79, 82, 100, 102, 102, 103, 114, 129, 140, 142, 144, 145, 152, 154, 154, 167, 171, 171, 184, 191, 193, 197, 200, 200, 223, 249, 250, 255]}, "(0, 0, ζ)": {"ζ = 0": [0, 0, 0, 60, 60, 70, 74, 77, 77, 87, 103, 104, 113, 120, 124, 129, 133, 140, 141, 152, 154, 156, 167, 169, 174, 182, 184, 185, 186, 188, 188, 193, 229, 231, 264, 268], "ζ = 1/4*": [14, 19, 30, 52, 52, 69, 73, 77, 81, 89, 105, 106, 114, 117, 121, 126, 134, 140, 143, 151, 154, 156, 167, 167, 176, 182, 183, 186, 186, 186, 188, 192, 229, 231, 265, 268], "ζ = 1/2": [30, 30, 37, 37, 59, 59, 76, 76, 86, 86, 111, 111, 113, 113, 120, 120, 138, 138, 147, 147, 155, 155, 166, 166, 180, 180, 184, 184, 187, 187, 189, 189, 230, 230, 266, 266]}}, "density_of_states": {"bin_width_cm-1": 20, "percent_of_modes": [0, 1, 4, 14, 11, 9, 8, 13, 15, 9, 3, 8, 5, 1], "percent_imaginary": 0.1}, "mean_frequency_cm-1": null, "zero_point_energy_meV_per_atom": null, "vibrational_entropy_J_per_K_mol_atoms": null, "isochoric_heat_capacity_J_per_K_mol_atoms": null}, "structure": {"cell": {"a": 4.055, "b": 12.943, "c": 10.976}, "sites": [["Ca", "4c", 0, 0.2576, 0.25], ["La", "4a", 0, 0, 0], ["Cu", "4c", 0, 0.5228, 0.25], ["Se", "8f", 0, 0.3496, 0.5848], ["S", "4c", 0, 0.9208, 0.25]], "relaxed_in": "r²SCAN", "starting_structure": "a calculated one from the Open Quantum Materials Database"}, "ground_state": {"method": "r²SCAN", "program": "our DFT code", "energy_above_hull_meV_per_atom": 74, "magnetic_order": "none"}, "notes_on_the_results": {"notes": ["There are imaginary modes at 1 of the 6 wavevectors that were calculated. The lowest calculated mode is 27i cm⁻¹ at the zone-boundary point q = (1, 0, 0) ≡ (0, 1, 0). It has 43% of its kinetic energy on Se, 31% on La and 23% on Ca. Ca moves furthest. So the crystal would distort at 0 K, unless zero-point motion prevents it. Heat can make such a structure stable, which harmonic phonons can't show.", "The sums over the modes don't count as values, since they need every mode to be real. With every imaginary mode taken as a real one of the same size, the sums over the zone give a mean frequency of 142 cm⁻¹, a zero-point energy of 26.4 meV per atom, and at 298 K an entropy of 37.4 and a heat capacity of 23.9 J/(K·mol of atoms)."]}, "run_times": {"this_property": ["Our DFT code, r²SCAN single point (12 atoms, 96 k-points): 25 s on 4 vCPUs (AMD EPYC).", "Our DFT code, r²SCAN single point, 54 runs: from 9 s (12 atoms, 96 k-points) to 40 s (24 atoms, 48 k-points) on 16 vCPUs (AMD EPYC), summing to 24 min.", "Our DFT code, r²SCAN DFPT permittivity and Born charges with their ground state (12 atoms, 81 k-points, further k-points of its own for the field's response): 41 s on 16 vCPUs (AMD EPYC).", "phonopy, phonon spectrum and thermal properties from given force constants (12 atoms): 3 s on 4 vCPUs (AMD EPYC).", "phonopy, phonon density of states from given force constants (12 atoms): 2 s on 4 vCPUs (AMD EPYC).", "phonopy, phonon dispersion from given force constants (12 atoms): 2 s on 4 vCPUs (AMD EPYC).", "Together these used 6.7 vCPU-hours."]}}